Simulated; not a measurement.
{"formula": "TlSrHoCl6", "space_group": "P-31c", "property": "refractive index and optical absorption", "method": {"name": "r²SCAN+rVV10 by independent particles, moved to HSE06's gap, without excitons, local fields, phonons or spin–orbit coupling", "program": "our DFT code", "known_error": "We have no test with 4f electrons held in the core, and in our tests on 54 other crystals with direct gaps over 1.2 eV, it missed the refractive index measured below the gap by 3% on average."}, "notes": ["If p, d or f levels of Tl form a band edge, spin–orbit coupling mixes them, which can brighten a weak or forbidden transition, though not one that parity forbids, and can shrink the spread between polarisations. The 4f electrons of Ho are held in the core, so every transition from or to them is missing, and the real crystal can absorb light below these onsets.", "The onsets share the error of HSE06's gap. In our tests on ten halides of Tl or Pb, HSE06 without spin–orbit coupling missed the measured gap by 0.3 eV on average, either way.", "In our tests on five halides of Tl or Pb, HSE06's gap with the coupling was 0.4 to 1.0 eV narrower than the measured one.", "The remaining notes are on the crystal's structure and ground state.", "Ho is calculated as trivalent, with its 4f electrons held in the core, so their moment and levels are left out. Its PAW file is pslibrary's, regenerated with an added f projector that was set by agreement with VASP.", "The gap in r²SCAN+rVV10 is usually too narrow, but the 4f levels that are left out, above all Pr's and Tb's, can really lie inside a wide gap, and make the real one narrower still.", "With spin–orbit coupling a gap in r²SCAN+rVV10 is usually too narrow, so it needn't be nearer the real one than the gap without.", "The ground state's values with spin–orbit coupling are our DFT code's without it, plus the changes that VASP finds in r²SCAN, since our DFT code can't add it with our PAW files that hold 4f electrons in the core."], "caution": "Some of these results are doubtful; see the notes after them.", "values": {"refractive_index_at_long_wavelengths": 1.74, "electronic_permittivity": 3.02, "refractive_index_at_589_nm": 1.77, "refractive_index_at_589_nm_by_polarisation": {"across c": 1.78, "along c": 1.76}, "birefringence_at_long_wavelengths": 0.023, "birefringence_at_589_nm": 0.024, "abbe_number": 33, "onset_of_direct_absorption_at_1_per_μm_eV": 5.62, "onset_above_band_gap_eV": 0.21, "onset_of_direct_absorption_at_10_per_μm_eV": 5.83, "direct_absorption_at_589_nm_per_μm": 0, "efficiency_of_an_ideal_solar_cell_0.5_μm_thick_by_direct_absorption_percent": 0.0}, "structure": {"cell": {"a": 7.29, "c": 12.607}, "sites": [["Tl", "2b", 0, 0, 0], ["Sr", "2c", "1/3", "2/3", 0.25], ["Ho", "2d", "2/3", "1/3", 0.25], ["Cl", "12i", 0.0269, 0.3838, 0.631]], "relaxed_in": "r²SCAN+rVV10", "starting_structure": "a calculated one from the Alexandria database"}, "ground_state": {"method": "r²SCAN+rVV10", "program": "our DFT code", "energy_above_hull_meV_per_atom": 54, "magnetic_order_without_4f_moments": "none"}, "notes_on_the_results": {"notes": ["Every transition is moved up by 0.66 eV, which makes the least direct gap 5.45 eV, as in HSE06. The band gap in HSE06 is 5.40 eV, and without phonons nothing is absorbed between the two.", "The transition across r²SCAN+rVV10's least direct gap, at Γ, is weak: its Kane energy 2|p|²/m is 0.64 eV, as a mean over polarisations (0.00 across c and 1.9 along c). The first transition at that point whose mean Kane energy is 1 eV or more lies 0.21 eV higher.", "Some polarisation reaches 1 per μm at 5.49 eV, and at 5.67 eV all of them do, a spread of 0.18 eV. By axis, it is first reached at 5.67 eV across c and 5.49 eV along c.", "Up to 12 eV, the mean ε₂, smoothed by 0.1 eV, has peaks of 2.7 at 6.1 eV, 5.0 at 7.2 eV, 3.0 at 9.0 eV and 3.7 at 10.5 eV.", "Spin–orbit coupling, which is left out, narrows the least direct gap by an estimated 0.31 eV, and may move the onsets by as much.", "The remaining notes are on the crystal's structure and ground state.", "The ground state's band edges weren't searched for again with spin–orbit coupling, so its gap with that may be too wide."]}, "run_times": {"this_property": ["Our DFT code, HSE06 single point with band energies (18 atoms, 12 k-points, bands at 3 k-points): 2.9 min on 16 vCPUs (Intel Xeon).", "Our DFT code, r²SCAN+rVV10 single point with independent-particle optics (18 atoms, 48 k-points, 197 bands, k·p interpolation between the k-points): 2.6 min on 4 vCPUs (Intel Xeon).", "Our DFT code, r²SCAN+rVV10 single point with independent-particle optics (18 atoms, 48 k-points, 1 k-point for the optics, 75 empty bands): 69 s on 4 vCPUs (Intel Xeon).", "Together these used 61 vCPU-minutes."]}}